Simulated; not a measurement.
{"formula": "Ca6Pt5Au", "space_group": "Immm", "property": "Mössbauer parameters", "of": {"nucleus": "197Au"}, "method": {"name": "r²SCAN", "program": "dft", "known_error": "Those of linear gold(I) were 11 to 38% too small, and those of square-planar gold(III) up to 1.9 mm/s off, most of all where the measured one is near zero."}, "notes": ["Spin–orbit coupling is left out, which can move the gradients at and beside Pt and Au. In our tests it moved some heavy elements' by next to nothing, and Bi's in Bi₂Se₃ by over half.", "The line was fitted to shifts from −1.47 to +2.45 mm/s, so one outside that range may be further off."], "values": {"sites": {"Au": {"isomer_shift_mm_per_s": null, "quadrupole_splitting_mm_per_s": 0.27, "Vzz_1e21_V_per_m2": 2.58, "asymmetry": 0.11, "Vzz_axis": "along b"}}}, "structure": {"cell": {"a": 4.932, "b": 6.984, "c": 14.799}, "sites": [["Ca", "4g", 0, 0.2428, 0], ["Ca", "8l", 0, 0.2536, 0.33], ["Pt", "2b", 0, 0.5, 0.5], ["Pt", "4i", 0, 0, 0.1663], ["Pt", "4j", 0.5, 0, 0.3366], ["Au", "2c", 0.5, 0.5, 0]], "relaxed_in": "r²SCAN", "starting_structure": "a calculated one from the Alexandria database"}, "ground_state": {"method": "r²SCAN", "program": "dft", "energy_above_hull_meV_per_atom": 31, "magnetic_order": "none"}, "notes_on_the_results": {"notes": ["The parameters are for atoms at rest. Velocities are for the γ ray of 77.3 keV. The splitting has the sign of eQVzz, for the ground level's tabulated quadrupole moment Q of +547 mb (Stone, IAEA, INDC(NDS)-0833, 2021).", "At Au the isomer shift comes out as +6.94 mm/s.", "By Löwdin's projections in the DFT code, Au's d orbitals hold 9.71 electrons, and dxy + dx²−y² − (dxz + dyz)/2 − dz² is 0.00, with z along the axis of Vzz. These counts move charge from anions to cations, so they compare only between sites with like neighbours, and to about 0.03 electron. A positive imbalance makes Vzz more positive, but uneven p orbitals, which aren't counted, often outweigh it.", "The isomer shift is against a source in Pt, from the density at the nucleus by a straight line that is fitted to the measured shifts of 12 sites. It misses those by nearly a fifth of their range, so the shift isn't given as a value."]}, "run_times": {"this_property": ["r²SCAN single point with electric field gradients (12 atoms, 960 k-points): 2.1 min on 4 vCPUs (Intel Xeon).", "r²SCAN single point with electric field gradients on a coarser k-mesh as a check (12 atoms, 360 k-points): 63 s on 4 vCPUs (Intel Xeon).", "r²SCAN single point (12 atoms, 360 k-points): 17 s on 16 vCPUs (AMD EPYC).", "Together these used 17 vCPU-minutes."]}}